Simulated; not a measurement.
{"series": "Wet etching by water, with no further water molecules: Si(SiH₃)–SiH₃, with H or F on the centre", "what_changes": "the number of F groups on the centre", "about": "These values are gathered from the members' own records, and the series may have further members that aren't given here. A pair of members is compared in the methods that have both. The methods disagree on it if two put it in opposite orders, each by more than any stated margin, and it's otherwise too close to tell if one is within that margin. Signs are counted likewise. A percentage is null where the mean size is within the margin. Agreement between methods doesn't show that they're right.", "quantities": [{"quantity": "the free-energy barrier at 25 °C, in kJ/mol, as the largest rise from the separate reactants, their complex or an intermediate", "methods_and_checks": ["Each cluster is a free molecule, whose name gives the bond that breaks after a dash, or as atoms 1 and 2 of its SMILES, and one step's rate isn't a film's etch rate. The functionals' values are def2-TZVPD single points by PySCF 2.15.1, in SMD water unless another continuum is named, on B3LYP-D4's structures, which a learned potential proposed, and with B3LYP-D4's vibrations. Any CCSD(T) is Psi4 1.11's DLPNO, with MP2's correction to the basis limit and ωB97M-V's solvation. The separate reactants are the cluster alone, and the etchant with its waters, each at 1 mol/L but for water, which is pure. Every method's barrier is along the path whose top is the lowest found by ωB97M-V, though it may start from a minimum beside that path, and every method's highest free energy is on that same path, which needn't be the lowest by the other methods. These calculations missed their check against measurements. ωB97M-V's barriers are 13 kJ/mol (17%) off on average for molecules in water, and order 49 of 53 clearly different pairs rightly, but its differences are about as far off as the measured ones are large. Against films' etch rates it's 27 kJ/mol (30%) off for Si, Ge and their compounds, and 44 (54%) too low for metals' oxides. It orders only 24 of 35 clear pairs of films rightly, and wrongly makes nitride faster than silica in dilute HF, and Ge slower than Si in H₂O₂."], "members": [{"member": "SiH₂(SiH₃)–SiH₃", "note": "Direct.", "ωB97M-V": 176.2, "PBE0-D3(BJ)": 176.7, "r²SCAN-D4": 175.7, "LC-ωPBE-D3(BJ)": 193.2, "CCSD(T)": 189.3, "ωB97M-V in C-PCM": 179.3}, {"member": "Si(SiH₃)F₂–SiH₃", "note": "Direct.", "ωB97M-V": 137.8, "PBE0-D3(BJ)": 137.9, "r²SCAN-D4": 132.1, "LC-ωPBE-D3(BJ)": 152.8, "CCSD(T)": 151.6, "ωB97M-V in C-PCM": 141.4}], "agreement": {"margin": 4.0, "all methods": {"on_each_member's_sign": {"agree": 2, "disagree": 0}, "on_each_pair's_order": {"agree": 1, "disagree": 0}}, "PBE0-D3(BJ) against ωB97M-V": {"on_each_member's_sign": {"agree": 2, "disagree": 0}, "on_each_pair's_order": {"agree": 1, "disagree": 0}, "mean_difference": 0.3, "mean_absolute_difference_as_percent_of_the_mean_size": 0.2, "mean_absolute_difference_in_changes_between_members_as_percent_of_their_mean_size": 1.0}, "r²SCAN-D4 against ωB97M-V": {"on_each_member's_sign": {"agree": 2, "disagree": 0}, "on_each_pair's_order": {"agree": 1, "disagree": 0}, "mean_difference": -3.1, "mean_absolute_difference_as_percent_of_the_mean_size": 2.0, "mean_absolute_difference_in_changes_between_members_as_percent_of_their_mean_size": 13.5}, "LC-ωPBE-D3(BJ) against ωB97M-V": {"on_each_member's_sign": {"agree": 2, "disagree": 0}, "on_each_pair's_order": {"agree": 1, "disagree": 0}, "mean_difference": 16.0, "mean_absolute_difference_as_percent_of_the_mean_size": 10.2, "mean_absolute_difference_in_changes_between_members_as_percent_of_their_mean_size": 5.2}, "CCSD(T) against ωB97M-V": {"on_each_member's_sign": {"agree": 2, "disagree": 0}, "on_each_pair's_order": {"agree": 1, "disagree": 0}, "mean_difference": 13.5, "mean_absolute_difference_as_percent_of_the_mean_size": 8.6, "mean_absolute_difference_in_changes_between_members_as_percent_of_their_mean_size": 1.8}, "ωB97M-V in C-PCM against ωB97M-V": {"on_each_member's_sign": {"agree": 2, "disagree": 0}, "on_each_pair's_order": {"agree": 1, "disagree": 0}, "mean_difference": 3.35, "mean_absolute_difference_as_percent_of_the_mean_size": 2.1, "mean_absolute_difference_in_changes_between_members_as_percent_of_their_mean_size": 1.3}}}, {"quantity": "the path's highest free energy above the separate reactants at 25 °C, in kJ/mol", "methods_and_checks": ["Each cluster is a free molecule, whose name gives the bond that breaks after a dash, or as atoms 1 and 2 of its SMILES, and one step's rate isn't a film's etch rate. The functionals' values are def2-TZVPD single points by PySCF 2.15.1, in SMD water unless another continuum is named, on B3LYP-D4's structures, which a learned potential proposed, and with B3LYP-D4's vibrations. Any CCSD(T) is Psi4 1.11's DLPNO, with MP2's correction to the basis limit and ωB97M-V's solvation. The separate reactants are the cluster alone, and the etchant with its waters, each at 1 mol/L but for water, which is pure. Every method's barrier is along the path whose top is the lowest found by ωB97M-V, though it may start from a minimum beside that path, and every method's highest free energy is on that same path, which needn't be the lowest by the other methods. These calculations missed their check against measurements. ωB97M-V's barriers are 13 kJ/mol (17%) off on average for molecules in water, and order 49 of 53 clearly different pairs rightly, but its differences are about as far off as the measured ones are large. Against films' etch rates it's 27 kJ/mol (30%) off for Si, Ge and their compounds, and 44 (54%) too low for metals' oxides. It orders only 24 of 35 clear pairs of films rightly, and wrongly makes nitride faster than silica in dilute HF, and Ge slower than Si in H₂O₂."], "members": [{"member": "SiH₂(SiH₃)–SiH₃", "ωB97M-V": 176.2, "PBE0-D3(BJ)": 176.7, "r²SCAN-D4": 175.7, "LC-ωPBE-D3(BJ)": 193.2, "CCSD(T)": 189.3, "ωB97M-V in C-PCM": 179.3}, {"member": "Si(SiH₃)F₂–SiH₃", "ωB97M-V": 137.8, "PBE0-D3(BJ)": 137.9, "r²SCAN-D4": 132.1, "LC-ωPBE-D3(BJ)": 152.8, "CCSD(T)": 151.6, "ωB97M-V in C-PCM": 141.4}], "agreement": {"margin": 4.0, "all methods": {"on_each_member's_sign": {"agree": 2, "disagree": 0}, "on_each_pair's_order": {"agree": 1, "disagree": 0}}, "PBE0-D3(BJ) against ωB97M-V": {"on_each_member's_sign": {"agree": 2, "disagree": 0}, "on_each_pair's_order": {"agree": 1, "disagree": 0}, "mean_difference": 0.3, "mean_absolute_difference_as_percent_of_the_mean_size": 0.2, "mean_absolute_difference_in_changes_between_members_as_percent_of_their_mean_size": 1.0}, "r²SCAN-D4 against ωB97M-V": {"on_each_member's_sign": {"agree": 2, "disagree": 0}, "on_each_pair's_order": {"agree": 1, "disagree": 0}, "mean_difference": -3.1, "mean_absolute_difference_as_percent_of_the_mean_size": 2.0, "mean_absolute_difference_in_changes_between_members_as_percent_of_their_mean_size": 13.5}, "LC-ωPBE-D3(BJ) against ωB97M-V": {"on_each_member's_sign": {"agree": 2, "disagree": 0}, "on_each_pair's_order": {"agree": 1, "disagree": 0}, "mean_difference": 16.0, "mean_absolute_difference_as_percent_of_the_mean_size": 10.2, "mean_absolute_difference_in_changes_between_members_as_percent_of_their_mean_size": 5.2}, "CCSD(T) against ωB97M-V": {"on_each_member's_sign": {"agree": 2, "disagree": 0}, "on_each_pair's_order": {"agree": 1, "disagree": 0}, "mean_difference": 13.5, "mean_absolute_difference_as_percent_of_the_mean_size": 8.6, "mean_absolute_difference_in_changes_between_members_as_percent_of_their_mean_size": 1.8}, "ωB97M-V in C-PCM against ωB97M-V": {"on_each_member's_sign": {"agree": 2, "disagree": 0}, "on_each_pair's_order": {"agree": 1, "disagree": 0}, "mean_difference": 3.35, "mean_absolute_difference_as_percent_of_the_mean_size": 2.1, "mean_absolute_difference_in_changes_between_members_as_percent_of_their_mean_size": 1.3}}}, {"quantity": "the free energy of the whole reaction with the neutral reagent, between separate molecules with no explicit water at 25 °C, in kJ/mol", "methods_and_checks": ["Each cluster is a free molecule, whose name gives the bond that breaks after a dash, or as atoms 1 and 2 of its SMILES, and one step's rate isn't a film's etch rate. The functionals' values are def2-TZVPD single points by PySCF 2.15.1, in SMD water unless another continuum is named, on B3LYP-D4's structures, which a learned potential proposed, and with B3LYP-D4's vibrations. Any CCSD(T) is Psi4 1.11's DLPNO, with MP2's correction to the basis limit and ωB97M-V's solvation. The separate reactants are the cluster alone, and the etchant with its waters, each at 1 mol/L but for water, which is pure.", "Against eight measured equilibria, ωB97M-V's net reactions are 28 kJ/mol (109%) too favourable for the four in which HF replaces a borate's OH, and 6 (47%) off on average for the rest."], "members": [{"member": "SiH₂(SiH₃)–SiH₃", "ωB97M-V": -72.9, "PBE0-D3(BJ)": -51.1, "r²SCAN-D4": -63.9, "LC-ωPBE-D3(BJ)": -58.8, "CCSD(T)": -66.5, "ωB97M-V in C-PCM": -77.0}, {"member": "Si(SiH₃)F₂–SiH₃", "ωB97M-V": -133.8, "PBE0-D3(BJ)": -112.8, "r²SCAN-D4": -127.5, "LC-ωPBE-D3(BJ)": -120.1, "CCSD(T)": -129.5, "ωB97M-V in C-PCM": -138.4}], "agreement": {"margin": 4.0, "all methods": {"on_each_member's_sign": {"agree": 2, "disagree": 0}, "on_each_pair's_order": {"agree": 1, "disagree": 0}}, "PBE0-D3(BJ) against ωB97M-V": {"on_each_member's_sign": {"agree": 2, "disagree": 0}, "on_each_pair's_order": {"agree": 1, "disagree": 0}, "mean_difference": 21.4, "mean_absolute_difference_as_percent_of_the_mean_size": 20.7, "mean_absolute_difference_in_changes_between_members_as_percent_of_their_mean_size": 1.3}, "r²SCAN-D4 against ωB97M-V": {"on_each_member's_sign": {"agree": 2, "disagree": 0}, "on_each_pair's_order": {"agree": 1, "disagree": 0}, "mean_difference": 7.65, "mean_absolute_difference_as_percent_of_the_mean_size": 7.4, "mean_absolute_difference_in_changes_between_members_as_percent_of_their_mean_size": 4.4}, "LC-ωPBE-D3(BJ) against ωB97M-V": {"on_each_member's_sign": {"agree": 2, "disagree": 0}, "on_each_pair's_order": {"agree": 1, "disagree": 0}, "mean_difference": 13.9, "mean_absolute_difference_as_percent_of_the_mean_size": 13.4, "mean_absolute_difference_in_changes_between_members_as_percent_of_their_mean_size": 0.7}, "CCSD(T) against ωB97M-V": {"on_each_member's_sign": {"agree": 2, "disagree": 0}, "on_each_pair's_order": {"agree": 1, "disagree": 0}, "mean_difference": 5.35, "mean_absolute_difference_as_percent_of_the_mean_size": 5.2, "mean_absolute_difference_in_changes_between_members_as_percent_of_their_mean_size": 3.4}, "ωB97M-V in C-PCM against ωB97M-V": {"on_each_member's_sign": {"agree": 2, "disagree": 0}, "on_each_pair's_order": {"agree": 1, "disagree": 0}, "mean_difference": -4.35, "mean_absolute_difference_as_percent_of_the_mean_size": 4.2, "mean_absolute_difference_in_changes_between_members_as_percent_of_their_mean_size": 0.8}}}]}